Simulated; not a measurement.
{"formula": "BaGa2Br6", "space_group": "R3", "property": "effective masses", "method": {"name": "r²SCAN+rVV10 without spin–orbit coupling or phonons, as the bare bands' conductivity masses, averaged over each edge's carriers at 300 K", "program": "The DFT code and BoltzTraP2 26.3.1", "known_error": "In our tests against HSE06 with spin–orbit coupling, r²SCAN's mean masses were 8% off for the electrons of 12 semiconductors and 13% off for the holes of nine, which were mostly too light."}, "notes": ["A carrier's mass is the harmonic mean over directions.", "The distance to the next band is the least at one k-point, among the states within 0.1 eV of the edge.", "Coordinates of k are in the reciprocal axes of the conventional cell.", "The remaining notes are on the crystal's structure and ground state.", "The gap of a halide in r²SCAN+rVV10 is typically 25 to 35% too narrow, by our tests."], "caution": "The crystal's structure or ground state is in some doubt; see the notes after the results.", "structure": {"cell": {"a": 7.038, "c": 22.167}, "sites": [["Ba", "3a", 0, 0, 0], ["Ga", "3a", 0, 0, 0.2774], ["Ga", "3a", 0, 0, 0.3858], ["Br", "9b", 0.0087, 0.3618, 0.093], ["Br", "9b", 0.0159, 0.6613, 0.9033]], "relaxed_in": "r²SCAN+rVV10", "starting_structure": "a calculated one from the Open Quantum Materials Database"}, "values": {"electron_mass_mₑ": 1.3, "electron_masses_by_direction_mₑ": {"in the ab plane": 1.0, "along c": 3.1}, "electron_density_of_states_mass_mₑ": 1.4, "effective_density_of_conduction_states_at_300_K_per_cm3": 4.2e+19, "conduction_bottom_at": "zone-boundary point k = (0, 0, 1.5)", "distance_to_the_next_conduction_band_eV": 0.75, "hole_mass_mₑ": 2.7, "hole_masses_by_direction_mₑ": {"in the ab plane": 9.2, "along c": 1.1}, "hole_density_of_states_mass_mₑ": 8.3, "effective_density_of_valence_states_at_300_K_per_cm3": 6e+20, "valence_top_at": "near k = (0.21, −0.2, 1.47)", "distance_to_the_next_valence_band_eV": 0.95}, "ground_state": {"method": "r²SCAN+rVV10", "program": "dft", "energy_above_hull_meV_per_atom": 36, "magnetic_order": "none"}, "notes_on_the_results": {"notes": ["The valence band comes within 0.02 eV of its top at the zone-boundary point k = (0, 0, 1.5) too.", "The remaining notes are on the crystal's structure and ground state.", "The crystal's relaxation moved far from the starting structure."]}, "run_times": {"this_property": ["r²SCAN+rVV10 single point with band energies, 2 runs (9 atoms, 36 k-points): 8 s (bands at 1 k-point) and 24 s (bands at 35 k-points) on 4 vCPUs (Intel Xeon).", "r²SCAN+rVV10 single point with band energies, 4 runs (9 atoms, 36 k-points): from 12 s (bands at 263 k-points) to 19 s (bands at 320 k-points) on 16 vCPUs (AMD EPYC), summing to 60 s.", "BoltzTraP2, band interpolation and Boltzmann transport (9 atoms, 2 bands, 524 irreducible k-points): 4 s on 4 vCPUs (AMD EPYC).", "Together these used 18 vCPU-minutes."]}}